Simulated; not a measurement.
{"formula": "NaInO2", "space_group": "R-3m", "property": "phonon spectrum", "method": {"name": "harmonic phonons by finite displacements in r²SCAN", "program": "The DFT code for the forces and phonopy 4.13 for the interpolation, with our own scripts for the force constants and sums", "known_error": "In our tests of r²SCAN on insulators without moments, the highest optical frequency at Γ, without any longitudinal shift, was typically 1.3% from the measured one (91 crystals) and the entropy at 298 K 1.2% (62), with nine in ten within about 6 and 4%, but one soft polar mode was 30% too low."}, "notes": ["The force constants are from frozen waves at 8 distinct wavevectors, on a superlattice that is at least 12 Å across.", "The LO–TO splitting is from Born charges and ε∞ found by perturbation theory with r²SCAN.", "The optical frequencies at Γ are without the shift of the longitudinal modes.", "The sums over the modes are given whether or not the crystal survives to each temperature, and leave out anharmonicity and thermal expansion.", "An instability between the calculated wavevectors could be missed, as could a weak one to a uniform strain.", "The Debye temperature is that of a Debye spectrum with the same mean frequency, and can lie far from the usual one, which rests on the sound waves.", "The dispersion's lines are in the reciprocal axes of the conventional cell, and run from Γ up to the wave that doubles the primitive cell. A point with * is interpolated, which is least sure for the lowest branches, and can make a real mode imaginary. At ζ = 0 the longitudinal modes have their shift for that direction.", "Wavevectors q are in the reciprocal axes of the conventional cell.", "The remaining notes are on the crystal's structure and ground state.", "The gap in r²SCAN is typically 20 to 30% too narrow, by our tests."], "caution": "The crystal's structure or ground state is in some doubt; see the notes after the results.", "structure": {"cell": {"a": 3.241, "c": 16.317}, "sites": [["Na", "3a", 0, 0, 0], ["In", "3b", 0, 0, 0.5], ["O", "6c", 0, 0, 0.2381]], "relaxed_in": "r²SCAN", "starting_structure": "a calculated one from the Materials Project"}, "values": {"has_imaginary_modes": false, "highest_frequency_cm-1": 552, "optical_frequencies_at_gamma_cm-1": [153, 153, 259, 327, 327, 330, 330, 406, 494], "highest_longitudinal_frequency_at_gamma_cm-1": 552, "frequencies_at_zone_boundary_cm-1": {"q = (0, 0, 3/2)": [62, 62, 112, 140, 140, 270, 328, 328, 330, 330, 509, 528], "q = (0, 1/2, 1)": [116, 140, 167, 196, 242, 276, 313, 345, 396, 399, 472, 514], "q = (1/2, 0, 1/2)": [136, 140, 166, 222, 240, 244, 322, 381, 395, 406, 466, 507]}, "dispersion_cm-1": {"(ζ, 0, 0)": {"ζ = 0": [0, 0, 0, 153, 155, 259, 327, 327, 330, 406, 494, 552], "ζ = 3/8*": [120, 129, 166, 219, 231, 236, 320, 356, 388, 428, 459, 519], "ζ = 3/4": [98, 107, 158, 166, 201, 246, 314, 361, 374, 427, 479, 511], "ζ = 9/8*": [72, 86, 111, 146, 165, 256, 314, 340, 353, 379, 498, 526], "ζ = 3/2": [116, 140, 167, 196, 242, 276, 313, 345, 396, 399, 472, 514]}, "(ζ, ζ, 0)": {"ζ = 0": [0, 0, 0, 153, 155, 259, 327, 327, 330, 406, 494, 552], "ζ = 1/6*": [96, 124, 171, 186, 203, 240, 338, 357, 364, 436, 460, 526], "ζ = 1/4": [124, 169, 194, 211, 226, 231, 333, 385, 387, 442, 454, 502], "ζ = 1/3*": [124, 192, 198, 219, 223, 235, 351, 359, 403, 454, 460, 485], "ζ = 1/2": [116, 140, 167, 196, 242, 276, 313, 345, 396, 399, 472, 514]}, "(0, 0, ζ)": {"ζ = 0": [0, 0, 0, 153, 153, 302, 327, 327, 330, 330, 494, 535], "ζ = 3/8*": [23, 23, 40, 151, 151, 297, 326, 326, 331, 331, 497, 534], "ζ = 3/4*": [43, 43, 76, 147, 147, 287, 326, 326, 332, 332, 502, 532], "ζ = 9/8*": [57, 57, 102, 142, 142, 275, 326, 326, 331, 331, 507, 529], "ζ = 3/2": [62, 62, 112, 140, 140, 270, 328, 328, 330, 330, 509, 528]}}, "density_of_states": {"bin_width_cm-1": 40, "percent_of_modes": [0, 2, 7, 10, 13, 12, 7, 2, 13, 11, 7, 8, 8, 2]}, "mean_frequency_cm-1": 294, "mean_frequency_by_element_cm-1": {"Na": 205, "In": 176, "O": 397}, "debye_temperature_of_the_mean_frequency_K": 564, "widest_gap_cm-1": 8, "branch_groups": [{"branches": 6, "range_cm-1": [0, 302], "kinetic_energy_percent": {"Na": 49, "In": 45}}, {"branches": 6, "range_cm-1": [310, 552], "kinetic_energy_percent": {"O": 94}}], "zero_point_energy_meV_per_atom": 54.7, "vibrational_free_energy_meV_per_atom": {"50 K": 55, "100 K": 53, "200 K": 43, "298 K": 25, "600 K": -69, "1000 K": -252}, "vibrational_entropy_J_per_K_mol_atoms": {"50 K": 1.1, "100 K": 4.9, "200 K": 13.9, "298 K": 21.6, "600 K": 37.3, "1000 K": 49.7}, "isochoric_heat_capacity_J_per_K_mol_atoms": {"50 K": 2.8, "100 K": 8.9, "200 K": 17.2, "298 K": 20.7, "600 K": 23.8, "1000 K": 24.5}, "isochoric_specific_heat_at_298_K_J_per_g_K": 0.489, "mean_on_site_force_constant_N_per_m": {"Na": 60, "In": 268, "O": 156}, "rms_displacement_along_one_axis_at_298_K_Å": {"Na": 0.099, "In": 0.065, "O": 0.076}, "rms_displacement_along_one_axis_at_0_K_Å": {"Na": 0.062, "In": 0.032, "O": 0.054}, "rms_displacement_by_axis_at_298_K_Å": {"Na": {"c": 0.091, "perpendicular to c": 0.103}, "In": {"c": 0.075, "perpendicular to c": 0.059}, "O": {"c": 0.079, "perpendicular to c": 0.074}}}, "ground_state": {"method": "r²SCAN", "program": "dft", "energy_above_hull_meV_per_atom": 0, "magnetic_order": "none"}, "notes_on_the_results": {"notes": ["The zone's boundary is listed only where a wave doubles the cell. The softest mode there has 83% of its kinetic energy on In and 17% on O, and moves the atoms mostly perpendicular to c. In moves furthest.", "The remaining notes are on the crystal's structure and ground state.", "Learned potentials relaxed some other structures of this formula and put them higher, and DFT didn't calculate them, so one may still be lower."]}, "run_times": {"this_property": ["r²SCAN single point, 19 runs: from 6 s (4 atoms, 512 k-points) to 20 s (8 atoms, 256 k-points) on 4 vCPUs (AMD EPYC), summing to 4.5 min.", "r²SCAN single point, 15 runs (16 atoms, 128 k-points): 8 to 12 s each on 16 vCPUs (AMD EPYC), summing to 2.6 min.", "r²SCAN DFPT permittivity and Born charges with their ground state (4 atoms, 338 k-points, further k-points of its own for the field's response): 7 s on 4 vCPUs (Intel Xeon 6975P-C).", "phonopy, phonon spectrum and thermal properties from given force constants (4 atoms): 2 s on 4 vCPUs (Intel Xeon).", "phonopy, phonon density of states from given force constants (4 atoms): 2 s on 4 vCPUs (Intel Xeon).", "phonopy, phonon dispersion from given force constants (4 atoms): 1 s on 4 vCPUs (Intel Xeon).", "Together these used 61 vCPU-minutes."]}}